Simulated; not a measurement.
{"formula": "Sr5V3O12F", "space_group": "P6_3/m", "property": "point defect", "of": {"defect": "N on O's site", "site": ["O", "12i", 0.0918, 0.3411, 0.5675]}, "method": {"name": "r²SCAN supercell at one k-point, searched from several starting structures in PBEsol, corrected for its size, and set against HSE06's band edges", "program": "VASP 6.6.1, with our DFT code for the band edges and the permittivity, and pydefect 0.10.1 for the correction", "known_error": "Twenty-four acceptors' levels were 0.26 eV from measured ones on average, and mostly too deep; formation energies were 0.5 eV off for Schottky and Frenkel pairs, nearly all in halides, and a like calculation of neutral oxygen vacancies was 0.8 eV off."}, "notes": ["Charges from +1 to −1 were calculated, in a supercell of 84 atoms whose images lie 10.0 Å apart. There, at one mean-value k-point, away from Γ, VASP relaxed twelve defect structures with PBEsol, and then, with r²SCAN, the best at each charge that the defect held. A relaxation stops, often at its first step in the second functional, once it is predicted to gain under 4 meV more in the first or 8 meV in the second, and that gain is counted. One that runs out of steps may have up to 50 meV left. The size correction (after Kumagai and Oba) uses a static permittivity of 8.3 to 10.6 by axis. Of three sites it is on the one that is lowest at a charge of −1, by 0.06 and 0.10 eV in PBEsol. Its other charges were started only there, and on another site its levels may differ.", "Each charge's spin was chosen at a k-point that splits degenerate levels, and in PBEsol unless another came close there, so a higher one may be the true one. Only the nearest neighbours are listed, so longer bonds may be left out.", "The remaining notes are on the crystal's structure and ground state.", "In our tests on thirteen oxides of pentavalent V, the gap in r²SCAN was from 13% narrower than the measured one to 30% wider, and more often wider."], "caution": "Some of these results are doubtful; see the notes after them.", "structure": {"cell": {"a": 10.008, "c": 7.43}, "sites": [["Sr", "4f", "1/3", "2/3", 0.0011], ["Sr", "6h", 0.0097, 0.2494, 0.25], ["V", "6h", 0.3991, 0.3678, 0.25], ["O", "6h", 0.1656, 0.6825, 0.25], ["O", "6h", 0.5297, 0.1268, 0.25], ["O", "12i", 0.0918, 0.3411, 0.5675], ["F", "2a", 0, 0, 0.25]], "relaxed_in": "r²SCAN", "starting_structure": "a calculated one from the Materials Project"}, "values": {"stable_charges": null, "transition_levels": null, "formation_energy_with_fermi_level_at_valence_band_top_eV": null, "formation_energy_with_fermi_level_in_mid_gap_eV": null}, "ground_state": {"method": "r²SCAN", "program": "our DFT code", "energy_above_hull_meV_per_atom": 0, "magnetic_order": "none"}, "notes_on_the_results": {"notes": ["The band edges are HSE06's, by our DFT code, 5.7 eV apart. Aligned by the mean electrostatic potential, HSE06's valence-band top lies 0.70 eV below r²SCAN's, and its conduction-band bottom 0.58 eV above r²SCAN's, whose gap is 4.38 eV with the supercell's settings. Unless it is said below, a deep level stays put while those edges move, so its depth changes by that edge's shift.", "The defect's levels aren't settled, since at a charge of +1 a run didn't finish or didn't settle.", "The study goes on without counting those runs of the defect, so none of the numbers below is settled. As the Fermi level rises through the gap, the defect's charge goes from +1 to 0, then −1. (+1/0) lies 1.48 eV above the valence-band top and 4.18 eV below the conduction-band bottom. (0/−1) lies 2.58 eV above the valence-band top and 3.09 eV below the conduction-band bottom. A missing state could only deepen the acceptor level.", "At a charge of −1, it has 1 V at 1.68 Å, where O had 1 V at 1.70 Å. At a charge of 0, with one unpaired electron and 68% of the atoms' spin on one N, it has 1 V at 1.78 Å and 1 Sr at 2.57 Å, where O had 1 V at 1.70 Å and 1 Sr at 2.52 Å. At a charge of +1, with two unpaired electrons and 66% of the atoms' spin on one N, it has 1 V at 1.90 Å and 1 Sr at 2.63 Å, where O had 1 V at 1.70 Å and 1 Sr at 2.52 Å.", "Formation energy, not settled: 2.02 eV with the Fermi level in mid-gap (0.79 eV at the valence-band top and −0.82 eV at the conduction-band bottom), under the conditions of growth that favour the defect most, with chemical potentials, counted from the elements at 0 K, of −1.03 eV for N and −3.95 eV for O, in equilibrium with N₂ gas at 1000 K and 1 bar, solid SrF₂ from the Materials Project, solid VN from the Materials Project and solid SrO from the Materials Project. Where the energy is below zero, the defect would form until it had moved the Fermi level.", "At a charge of 0 the defect can capture an electron from the conduction-band bottom, which frees 3.09 eV. Its luminescence isn't settled, since its levels aren't, so these numbers are only for information. The atoms then move, by 3.3 amu^½ Å in mass-weighted distance, and give 1.07 eV to phonons, so the emission peaks at 2.01 eV. Of that relaxation, 0.33 eV is the correction for the cell's size, mostly for the ions' polarisation beyond it. The motion and its forces are only those within the cell. By the forces that set off that motion, the phonons' mean energy is 71 meV, and so the Huang–Rhys factor is 15. That makes the band 0.65 eV wide at half its height in the cold, and 0.69 eV at 300 K. The two states' parabolas cross 0.94 eV up, which is the classical barrier to capture without light. Any error in HSE06's gap passes into these energies.", "At a charge of +1 at least one starting structure didn't settle, or rearranged the whole cell, and is left out."]}, "run_times": {"this_property": ["Our DFT code, r²SCAN single point (42 atoms, 3×3×3 k-mesh): 19 s on 4 vCPUs (AMD EPYC).", "Our DFT code, HSE06 single point with band energies (42 atoms, 12 k-points, bands at 6 k-points): 4.7 min on 16 vCPUs (AMD EPYC).", "Our DFT code, r²SCAN single point with band energies (42 atoms, 36 k-points, bands at 4 k-points): 13 s on 16 vCPUs (AMD EPYC).", "Our DFT code, r²SCAN DFPT Γ-point phonons, permittivity and Born charges with their ground state (42 atoms, 3×3×3 k-mesh, further k-points of its own for the field's response): 3.0 min on 16 vCPUs (AMD EPYC).", "pydefect, finite-size charge corrections, 12 runs: 2 to 3 s each on 4 vCPUs (AMD EPYC), summing to 33 s.", "Its runs, timed or not, include those on the perfect crystal, and any on an element, but not those behind its hull of competing phases."]}}